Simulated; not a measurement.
{"series": "the step H in the N vacancy → the vacancy + H on a nearby anion, in a cell of charge +2, at the N vacancy of Al₀.₂₅Ga₀.₇₅N in a stack of Al₂O₃ on Al₀.₂₅Ga₀.₇₅N(0001), by its depth at interface 1, the Ga face, (0001), of Al₀.₂₅Ga₀.₇₅N under Al₂O₃", "what_changes": "its depth, and with it the local bonds and strain, which differ from site to site", "about": "These values are gathered from the members' own records, and the series may have further members that aren't given here. A pair of members is compared in the methods that have both. The methods disagree on it if two put it in opposite orders, each by more than any stated margin, and it's otherwise too close to tell if one is within that margin. Signs are counted likewise. A percentage is null where the mean size is within the margin. Agreement between methods doesn't show that they're right.", "quantities": [{"quantity": "the barrier from the start, in eV", "methods_and_checks": ["Plane-wave PAW DFT, with waves that fade out about a cutoff of 510 eV and end at 561, the one k-point (¼, ¼, ¼) and 0.01 eV of Gaussian smearing. A learned potential proposed each route, and r²SCAN and HSE06 each relaxed its ends and its elastic band, unless a member's note says otherwise. The other hybrids are single points on HSE06's path, and the other functionals on r²SCAN's. Each member has its own lowest route, so the partner atoms can differ, as well as what the series changes. A route has a start and an end. Each is this route's own local minimum, with the reactants or the products side by side, and their lowest form can lie well under it. Against 10 measured activation energies of H₂'s reaction with dangling bonds and of the H's loss, with zero-point terms, HSE06 was 0.35 eV off on average (16% of their size). That missed our marks, but beat predicting no change between like cases. The others' mean misses were: HISS 0.36 eV (17%), r²SCAN 0.39 eV (18%). At the Si and Ge of a channel, its barriers counted from H₂ in the gas were on average 0.33 eV too low (21%), and its energies to free an H atom 0.48 eV too high (18%). Some of the measured barriers count from H₂ dissolved in the oxide, which could move that first error by 0.1 eV (6%) either way. Those are all in Si, SiGe, SiC or SiO₂, and no other material's, passivant's or step's energy was checked. On Al₂O₃ on Al₀.₂₅Ga₀.₇₅N(0001): The disorder of so small a cell leaves a built-in field of about 0.6 V/nm in the film, in HSE06, which shifts its levels with depth. The Al₂O₃ has partly ordered, following the crystal, with its O in five planes, so it is no true glass, though its band edges are taken as the glass's."], "members": [{"member": "at a depth of 1.5 Å (N122, which was bonded to three Ga and one Al)", "note": "In r²SCAN another route's end, with the products placed otherwise, lies 1.33 eV under this one's, so the barrier from there is that much higher. The two paths differ in whether O212–Al228 changes, so some of the functionals' spread may come from that.", "HSE06": 1.8, "HISS": 1.98, "r²SCAN": 1.84}, {"member": "at a depth of 4.0 Å (N92, which was bonded to two Al and two Ga)", "note": "In r²SCAN another route's end, with the products placed otherwise, lies 0.07 eV under this one's, so the barrier from there is that much higher.", "HSE06": 2.32, "HISS": 2.6, "r²SCAN": 2.28}, {"member": "at a depth of 6.6 Å (N65, which was bonded to three Ga and one Al)", "note": "In r²SCAN another route's end, with the products placed otherwise, lies 0.26 eV under this one's, so the barrier from there is that much higher.", "HSE06": 2.27, "HISS": 2.55, "r²SCAN": 2.24}], "agreement": {"margin": 0.05, "all methods": {"on_each_member's_sign": {"agree": 3, "disagree": 0}, "on_each_pair's_order": {"agree": 2, "disagree": 0, "too_close_to_tell": 1}}, "HISS against HSE06": {"on_each_member's_sign": {"agree": 3, "disagree": 0}, "on_each_pair's_order": {"agree": 2, "disagree": 0, "too_close_to_tell": 1}, "mean_difference": 0.247, "mean_absolute_difference_as_percent_of_the_mean_size": 11.6, "mean_absolute_difference_in_changes_between_members_as_percent_of_their_mean_size": 19.2}, "r²SCAN against HSE06": {"on_each_member's_sign": {"agree": 3, "disagree": 0}, "on_each_pair's_order": {"agree": 2, "disagree": 0, "too_close_to_tell": 1}, "mean_difference": -0.01, "mean_absolute_difference_as_percent_of_the_mean_size": 1.7, "mean_absolute_difference_in_changes_between_members_as_percent_of_their_mean_size": 15.4}}}, {"quantity": "the reverse barrier, in eV", "methods_and_checks": ["Plane-wave PAW DFT, with waves that fade out about a cutoff of 510 eV and end at 561, the one k-point (¼, ¼, ¼) and 0.01 eV of Gaussian smearing. A learned potential proposed each route, and r²SCAN and HSE06 each relaxed its ends and its elastic band, unless a member's note says otherwise. The other hybrids are single points on HSE06's path, and the other functionals on r²SCAN's. Each member has its own lowest route, so the partner atoms can differ, as well as what the series changes. A route has a start and an end. Each is this route's own local minimum, with the reactants or the products side by side, and their lowest form can lie well under it. Against 10 measured activation energies of H₂'s reaction with dangling bonds and of the H's loss, with zero-point terms, HSE06 was 0.35 eV off on average (16% of their size). That missed our marks, but beat predicting no change between like cases. The others' mean misses were: HISS 0.36 eV (17%), r²SCAN 0.39 eV (18%). At the Si and Ge of a channel, its barriers counted from H₂ in the gas were on average 0.33 eV too low (21%), and its energies to free an H atom 0.48 eV too high (18%). Some of the measured barriers count from H₂ dissolved in the oxide, which could move that first error by 0.1 eV (6%) either way. Those are all in Si, SiGe, SiC or SiO₂, and no other material's, passivant's or step's energy was checked. On Al₂O₃ on Al₀.₂₅Ga₀.₇₅N(0001): The disorder of so small a cell leaves a built-in field of about 0.6 V/nm in the film, in HSE06, which shifts its levels with depth. The Al₂O₃ has partly ordered, following the crystal, with its O in five planes, so it is no true glass, though its band edges are taken as the glass's."], "members": [{"member": "at a depth of 1.5 Å (N122, which was bonded to three Ga and one Al)", "note": "In r²SCAN another route's end, with the products placed otherwise, lies 1.33 eV under this one's, so the barrier from there is that much higher. The two paths differ in whether O212–Al228 changes, so some of the functionals' spread may come from that.", "HSE06": 0.99, "HISS": 1.09, "r²SCAN": 0.81}, {"member": "at a depth of 4.0 Å (N92, which was bonded to two Al and two Ga)", "note": "In r²SCAN another route's end, with the products placed otherwise, lies 0.07 eV under this one's, so the barrier from there is that much higher.", "HSE06": 0.81, "HISS": 0.91, "r²SCAN": 0.69}, {"member": "at a depth of 6.6 Å (N65, which was bonded to three Ga and one Al)", "note": "In r²SCAN another route's end, with the products placed otherwise, lies 0.26 eV under this one's, so the barrier from there is that much higher.", "HSE06": 0.83, "HISS": 0.94, "r²SCAN": 0.72}], "agreement": {"margin": 0.05, "all methods": {"on_each_member's_sign": {"agree": 3, "disagree": 0}, "on_each_pair's_order": {"agree": 2, "disagree": 0, "too_close_to_tell": 1}}, "HISS against HSE06": {"on_each_member's_sign": {"agree": 3, "disagree": 0}, "on_each_pair's_order": {"agree": 2, "disagree": 0, "too_close_to_tell": 1}, "mean_difference": 0.103, "mean_absolute_difference_as_percent_of_the_mean_size": 11.8, "mean_absolute_difference_in_changes_between_members_as_percent_of_their_mean_size": 5.6}, "r²SCAN against HSE06": {"on_each_member's_sign": {"agree": 3, "disagree": 0}, "on_each_pair's_order": {"agree": 2, "disagree": 0, "too_close_to_tell": 1}, "mean_difference": -0.137, "mean_absolute_difference_as_percent_of_the_mean_size": 15.6, "mean_absolute_difference_in_changes_between_members_as_percent_of_their_mean_size": 38.9}}}, {"quantity": "the reaction energy, in eV", "methods_and_checks": ["Plane-wave PAW DFT, with waves that fade out about a cutoff of 510 eV and end at 561, the one k-point (¼, ¼, ¼) and 0.01 eV of Gaussian smearing. A learned potential proposed each route, and r²SCAN and HSE06 each relaxed its ends and its elastic band, unless a member's note says otherwise. The other hybrids are single points on HSE06's path, and the other functionals on r²SCAN's. Each member has its own lowest route, so the partner atoms can differ, as well as what the series changes. A route has a start and an end. Each is this route's own local minimum, with the reactants or the products side by side, and their lowest form can lie well under it. Against 10 measured activation energies of H₂'s reaction with dangling bonds and of the H's loss, with zero-point terms, HSE06 was 0.35 eV off on average (16% of their size). That missed our marks, but beat predicting no change between like cases. The others' mean misses were: HISS 0.36 eV (17%), r²SCAN 0.39 eV (18%). At the Si and Ge of a channel, its barriers counted from H₂ in the gas were on average 0.33 eV too low (21%), and its energies to free an H atom 0.48 eV too high (18%). Some of the measured barriers count from H₂ dissolved in the oxide, which could move that first error by 0.1 eV (6%) either way. Those are all in Si, SiGe, SiC or SiO₂, and no other material's, passivant's or step's energy was checked. On Al₂O₃ on Al₀.₂₅Ga₀.₇₅N(0001): The disorder of so small a cell leaves a built-in field of about 0.6 V/nm in the film, in HSE06, which shifts its levels with depth. The Al₂O₃ has partly ordered, following the crystal, with its O in five planes, so it is no true glass, though its band edges are taken as the glass's."], "members": [{"member": "at a depth of 1.5 Å (N122, which was bonded to three Ga and one Al)", "note": "In r²SCAN another route's end, with the products placed otherwise, lies 1.33 eV under this one's, so the barrier from there is that much higher. The two paths differ in whether O212–Al228 changes, so some of the functionals' spread may come from that.", "HSE06": 0.81, "HISS": 0.88, "r²SCAN": 1.03}, {"member": "at a depth of 4.0 Å (N92, which was bonded to two Al and two Ga)", "note": "In r²SCAN another route's end, with the products placed otherwise, lies 0.07 eV under this one's, so the barrier from there is that much higher.", "HSE06": 1.51, "HISS": 1.69, "r²SCAN": 1.59}, {"member": "at a depth of 6.6 Å (N65, which was bonded to three Ga and one Al)", "note": "In r²SCAN another route's end, with the products placed otherwise, lies 0.26 eV under this one's, so the barrier from there is that much higher.", "HSE06": 1.44, "HISS": 1.61, "r²SCAN": 1.52}], "agreement": {"margin": 0.05, "all methods": {"on_each_member's_sign": {"agree": 3, "disagree": 0}, "on_each_pair's_order": {"agree": 3, "disagree": 0}}, "HISS against HSE06": {"on_each_member's_sign": {"agree": 3, "disagree": 0}, "on_each_pair's_order": {"agree": 3, "disagree": 0}, "mean_difference": 0.14, "mean_absolute_difference_as_percent_of_the_mean_size": 11.2, "mean_absolute_difference_in_changes_between_members_as_percent_of_their_mean_size": 15.7}, "r²SCAN against HSE06": {"on_each_member's_sign": {"agree": 3, "disagree": 0}, "on_each_pair's_order": {"agree": 3, "disagree": 0}, "mean_difference": 0.127, "mean_absolute_difference_as_percent_of_the_mean_size": 10.1, "mean_absolute_difference_in_changes_between_members_as_percent_of_their_mean_size": 20.0}}}]}